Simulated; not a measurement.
{"formula": "NbCo5Al4", "space_group": "P4/mmm", "property": "Bader charges", "method": {"name": "r²SCAN, with Bader's analysis of the density", "program": "our DFT code", "known_error": "In our tests on over 100 crystals, our DFT code's and VASP's mean charges of an element differed by 0.01 e in the median, and by about 0.3 e at most, in perchlorates, where our DFT code's match a calculation with all the electrons."}, "notes": ["Sites are numbered by element in the order of the structure's list, and are given only where an element's atoms differ by 0.05 e or more.", "A Bader charge is not an oxidation state: in a salt it's usually smaller, and in an alloy it also counts how the atoms share the space.", "Our own script averages the atoms' charges, and gives any maximum of the density on a bond between two like atoms of a non-metal or metalloid to those atoms.", "Electrons between the atoms, as in an electride, count as an atom's unless the density has a maximum there.", "The remaining notes are on the crystal's structure and ground state.", "r²SCAN puts the magnetic metals Cr, Fe and Co too low in energy beside many of their compounds, so one that has been made can seem unstable, most of all where that element is among its competing phases.", "r²SCAN can give a metal moments that are too large, or that the real one lacks, and can choose the wrong order."], "values": {"mean_charges_e": {"Nb": 0.87, "Co": -1.75, "Al": 1.98}, "charges_of_unlike_sites_e": {"Co1": -2.01, "Co2": -1.33, "Co3": -2.05, "Al1": 1.92, "Al2": 2.03}, "mean_basin_volumes_Å3": {"Nb": 13.8, "Co": 17.1, "Al": 5.2}}, "structure": {"cell": {"a": 2.821, "c": 15.091}, "sites": [["Nb", "1a", 0, 0, 0], ["Co", "1d", 0.5, 0.5, 0.5], ["Co", "2h", 0.5, 0.5, 0.1176], ["Co", "2h", 0.5, 0.5, 0.311], ["Al", "2g", 0, 0, 0.2144], ["Al", "2g", 0, 0, 0.405]], "relaxed_in": "r²SCAN", "starting_structure": "a calculated one from the Alexandria database"}, "ground_state": {"method": "r²SCAN", "program": "our DFT code", "energy_above_hull_meV_per_atom": 61, "magnetic_order": "antiferromagnetic"}, "run_times": {"this_property": ["Our DFT code, r²SCAN single point with Bader charges (20 atoms, 400 k-points, spin-polarised): 46 s on 16 vCPUs (AMD EPYC)."]}}